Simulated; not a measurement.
{"formula": "Y4N2S3", "space_group": "Pnnm", "property": "point defect", "of": {"defect": "interstitial N"}, "method": {"name": "r²SCAN supercell at one k-point, searched from several starting structures in PBEsol, corrected for its size, and set against HSE06's band edges", "program": "VASP 6.6.1, with our DFT code for the band edges and the permittivity, and pydefect 0.10.1 for the correction"}, "notes": ["Charges from +3 to −3 were calculated, in a supercell of 72 atoms whose images lie 10.1 Å apart. There, at one mean-value k-point, away from Γ, VASP relaxed 23 defect structures with PBEsol, and then, with r²SCAN, the best at each charge that the defect held. A relaxation stops, often at its first step in the second functional, once it is predicted to gain under 4 meV more in the first or 8 meV in the second, and that gain is counted. One that runs out of steps may have up to 50 meV left. The size correction (after Kumagai and Oba) uses a static permittivity of 14.9 to 16.5 by axis.", "Each charge's spin was chosen at a k-point that splits degenerate levels, and in PBEsol unless another came close there, so a higher one may be the true one. Only its likeliest places were calculated, so a lower one may have been missed. Only the nearest neighbours are listed, so longer bonds may be left out.", "The remaining notes are on the crystal's structure and ground state.", "The gap in r²SCAN is typically 20 to 30% too narrow, by our tests."], "caution": "Some of these results are doubtful; see the notes after them.", "structure": {"cell": {"a": 6.567, "b": 14.654, "c": 3.807}, "sites": [["Y", "4g", 0.213, 0.4366, 0], ["Y", "4g", 0.2849, 0.1552, 0], ["N", "4g", 0.1231, 0.5835, 0], ["S", "2a", 0, 0, 0], ["S", "4g", 0.2974, 0.7972, 0]], "relaxed_in": "r²SCAN", "starting_structure": "a calculated one from the Materials Project"}, "values": {"stable_charges": null, "transition_levels": null, "formation_energy_with_fermi_level_at_valence_band_top_eV": null, "formation_energy_with_fermi_level_in_mid_gap_eV": null}, "ground_state": {"method": "r²SCAN", "program": "our DFT code", "energy_above_hull_meV_per_atom": 42, "magnetic_order": "none"}, "notes_on_the_results": {"notes": ["The band edges are HSE06's, by our DFT code, 2.1 eV apart. Aligned by the mean electrostatic potential, HSE06's valence-band top lies 0.49 eV below r²SCAN's, and its conduction-band bottom 0.13 eV above r²SCAN's, whose gap is 1.51 eV with the supercell's settings. Unless it is said below, a deep level stays put while those edges move, so its depth changes by that edge's shift.", "The defect's levels aren't settled, since at a charge of +3 a run didn't finish or didn't settle.", "The study goes on without counting those runs of the defect, so none of the numbers below is settled. As the Fermi level rises through the gap, the defect's charge goes from +3 to +2, then +1, then 0, then −1. (+3/+2) lies 0.07 eV above the valence-band top and 2.06 eV below the conduction-band bottom. (+2/+1) lies 0.79 eV above the valence-band top and 1.34 eV below the conduction-band bottom. (+1/0) lies 1.27 eV above the valence-band top and 0.85 eV below the conduction-band bottom. (0/−1) lies 1.66 eV above the valence-band top and 0.47 eV below the conduction-band bottom.", "At a charge of −1, it has 1 S at 1.71 Å, and one S atom has moved 0.9 Å away from it. At a charge of 0, with one unpaired electron and 54% of the atoms' spin on one N, it has 1 N at 1.36 Å. At a charge of +1, it has 1 N at 1.30 Å. At a charge of +2, with one unpaired electron and 67% of the atoms' spin on two N, it has 1 N at 1.20 Å. At a charge of +3, it has 1 N at 1.15 Å.", "Formation energy, not settled: 2.39 eV with the Fermi level in mid-gap (0.47 eV at the valence-band top and 2.13 eV at the conduction-band bottom), under the conditions of growth that favour the defect most, with a chemical potential, counted from the element at 0 K, of −1.03 eV for N, in equilibrium with N₂ gas at 1000 K and 1 bar. Under the conditions that favour it least, it costs 1.07 eV more. These energies put the crystal 20 meV per atom above its competing phases of other formulas, which is within the functional's error, so it is taken as level with them, which narrows the chemical potentials' range or fixes them.", "At a charge of 0 the defect can capture a hole from the valence-band top, which frees 1.27 eV. Its luminescence isn't settled, since its levels aren't, so these numbers are only for information. The atoms then move, by 2.8 amu^½ Å in mass-weighted distance, and give 0.71 eV to phonons, so the emission peaks at 0.56 eV. Of that relaxation, 0.14 eV is the correction for the cell's size, mostly for the ions' polarisation beyond it. The motion and its forces are only those within the cell. By the forces that set off that motion, the phonons' mean energy is 74 meV, and so the Huang–Rhys factor is 9.5. That makes the band 0.54 eV wide at half its height in the cold, and 0.57 eV at 300 K. The two states' parabolas cross 0.11 eV up, which is the classical barrier to capture without light. Any error in HSE06's gap passes into these energies.", "At a charge of +3 at least one starting structure didn't settle, or rearranged the whole cell, and is left out. That near the valence-band top, and at so high a charge, (+3/+2) may not lie in the gap at all, given the error of the correction for the cell's size. The search stops at a charge of +3, though the defect has more electrons to lose. So a level may be missing, and the formation energy too high where the Fermi level is low.", "The remaining notes are on the crystal's structure and ground state.", "The crystal lies 42 meV per atom above another structure of this formula, one from the Materials Project in space group C2/m."], "on_the_method": {"known_error": "This sort of defect wasn't checked systematically, but donors' levels deeper than 0.1 eV were 0.4 eV from measured ones on average, and anion vacancies' 0.6 eV; formation energies were 0.5 eV off for Schottky and Frenkel pairs, nearly all in halides, and a like calculation of neutral oxygen vacancies was 0.8 eV off."}}, "run_times": {"this_property": ["Our DFT code, r²SCAN single point (18 atoms, 24 k-points): 20 s on 4 vCPUs (Intel Xeon).", "Our DFT code, HSE06 single point with band energies (18 atoms, 40 k-points, bands at 3 k-points): 3.3 min on 16 vCPUs (Intel Xeon).", "Our DFT code, r²SCAN single point with band energies (18 atoms, 64 k-points, bands at 4 k-points): 29 s on 4 vCPUs (Intel Xeon).", "Our DFT code, r²SCAN DFPT Γ-point phonons, permittivity and Born charges with their ground state (18 atoms, 40 k-points, further k-points of its own for the field's response): 53 s on 16 vCPUs (Intel Xeon).", "pydefect, finite-size charge corrections, 28 runs: 2 to 3 s each on 4 vCPUs (AMD EPYC), summing to 61 s.", "Its runs, timed or not, include those on the perfect crystal, and any on an element, but not those behind its hull of competing phases."]}}